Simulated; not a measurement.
{"formula": "Nb4V2Ge3C3", "space_group": "C2/c", "property": "plasma frequency and Fermi velocity", "method": {"name": "r²SCAN", "program": "The DFT code and BoltzTraP2 26.3.1", "known_error": "In our tests on 28 metals, its plasma frequencies missed the measured ones by 13% in the median and were mostly too high, most of all in the magnets Fe and FeSn, at 1.7 and 2.6 times the measured."}, "notes": ["BoltzTraP2 interpolated the bands from 3984 irreducible k-points. The sums over the Fermi surface are at 300 K, without spin–orbit coupling. The plasma frequency is Drude's, unscreened. All electrons are taken to have one mean free path λ, which isn't calculated. Correlations that make electrons heavier are left out."], "structure": {"cell": {"a": 9.508, "b": 5.493, "c": 12.782, "beta": 104.3}, "sites": [["Nb", "8f", 0.1151, 0.0824, 0.0957], ["Nb", "8f", 0.2176, 0.0839, 0.4042], ["V", "8f", 0.0566, 0.4162, 0.9179], ["Ge", "4e", 0, 0.8821, 0.25], ["Ge", "8f", 0.1498, 0.4334, 0.2501], ["C", "4c", 0.25, 0.25, 0], ["C", "8f", 0.0811, 0.2566, 0.4999]], "relaxed_in": "r²SCAN", "starting_structure": "a calculated one from the Open Quantum Materials Database"}, "values": {"plasma_frequency_eV": 3.4, "rms_fermi_velocity_1e5_m_per_s": 3.62, "resistivity_times_mean_free_path_1e-16_ohm_m2": 17.7, "lowest_plasma_frequency_eV": 3.23, "highest_plasma_frequency_eV": 3.57, "resistivity_times_mean_free_path_along_best_axis_1e-16_ohm_m2": 16.3, "resistivity_times_mean_free_path_along_worst_axis_1e-16_ohm_m2": 18.9}, "ground_state": {"method": "r²SCAN", "program": "dft", "energy_above_hull_meV_per_atom": 20, "magnetic_order": "none"}, "notes_on_the_results": {"notes": ["The plasma frequency is 3.57 eV at 2° from the normal to the bc plane, 3.38 along b and 3.23 at 2° from c, with a root mean square of 3.40. On their own k-mesh, these sums have 0.45 states per eV and atom at the Fermi level.", "The resistivity times λ is 16.3 × 10⁻¹⁶ Ω m² at 2° from the normal to the bc plane, 18.1 along b and 18.9 at 2° from c, with a harmonic mean of 17.7."]}, "run_times": {"this_property": ["r²SCAN single point with band energies, 14 runs (24 atoms, 144 k-points): from 16 s (bands at 86 k-points) to 2.6 min (bands at 797 k-points) on 16 vCPUs, summing to 20 min.", "BoltzTraP2, band interpolation and Boltzmann transport, 4 runs (24 atoms, 14 bands): from 4 s (86 irreducible k-points) to 12 s (1,357 irreducible k-points) on 4 vCPUs (AMD EPYC), summing to 25 s.", "BoltzTraP2, band interpolation and Boltzmann transport (24 atoms, 14 bands, 3,984 irreducible k-points): 38 s on 32 vCPUs (AMD EPYC).", "Together these used 5.8 vCPU-hours."]}}